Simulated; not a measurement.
{"formula": "Ba4Sm4Zn3PtO15", "space_group": "P6_3mc", "property": "effective masses", "method": {"name": "r²SCAN without spin–orbit coupling or phonons, as the bare bands' conductivity masses, averaged over each edge's carriers at 300 K", "program": "Our DFT code and BoltzTraP2 26.3.1"}, "notes": ["A carrier's mass is the harmonic mean over directions.", "The distance to the next band is the least at one k-point, among the states within 0.1 eV of the edge.", "Spin–orbit coupling on its heavy atoms can change the masses markedly.", "Real 4f levels, which are left out, can lie within the gap, and then take the place of a band edge.", "Coordinates of k are in the reciprocal axes of the conventional cell.", "The remaining notes are on the crystal's structure and ground state.", "Sm is calculated as trivalent, with its 4f electrons held in the core, so their moment and levels are left out. Its PAW file is pslibrary's, regenerated with an added f projector that was set by agreement with VASP.", "Sm's empty 4f level may really lie below the conduction band, and narrow the gap.", "The gap in r²SCAN is usually too narrow, unless a real 4f level lies inside it.", "With spin–orbit coupling a gap in r²SCAN is usually too narrow, so it needn't be nearer the real one than the gap without.", "The ground state's values with spin–orbit coupling are our DFT code's without it, plus the changes that VASP finds in r²SCAN, since our DFT code can't add it with our PAW files that hold 4f electrons in the core."], "caution": "Some of these results are doubtful; see the notes after them.", "structure": {"cell": {"a": 11.676, "c": 6.721}, "sites": [["Ba", "2b", "1/3", "2/3", 0], ["Ba", "6c", 0.1722, 0.8278, 0.3172], ["Sm", "2a", 0, 0, 0.4964], ["Sm", "6c", 0.477, 0.523, 0.662], ["Zn", "6c", 0.1715, 0.8285, 0.8341], ["Pt", "2b", "1/3", "2/3", 0.4771], ["O", "6c", 0.0834, 0.9166, 0.7285], ["O", "6c", 0.2509, 0.7491, 0.6498], ["O", "6c", 0.4173, 0.5827, 0.3181], ["O", "12d", 0.057, 0.3954, 0.9616]], "relaxed_in": "r²SCAN", "starting_structure": "a measured one from the Crystallography Open Database"}, "values": {"electron_mass_mₑ": 7.4, "electron_masses_by_direction_mₑ": {"in the ab plane": 6.7, "along c": 9.3}, "electron_density_of_states_mass_mₑ": 6.8, "effective_density_of_conduction_states_at_300_K_per_cm3": 4.5e+20, "conduction_bottom_at": "K", "distance_to_the_next_conduction_band_eV": 0.0, "hole_mass_mₑ": 12, "hole_masses_by_direction_mₑ": {"in the ab plane": 15, "along c": 8.7}, "hole_density_of_states_mass_mₑ": 16, "effective_density_of_valence_states_at_300_K_per_cm3": 1.6e+21, "valence_top_at": "near k = (0.5, 0, 0.44)", "distance_to_the_next_valence_band_eV": 0.0}, "ground_state": {"method": "r²SCAN", "program": "our DFT code", "energy_above_hull_meV_per_atom": 0, "magnetic_order_without_4f_moments": "none"}, "notes_on_the_results": {"notes": ["The remaining notes are on the crystal's structure and ground state.", "The ground state's band edges weren't searched for again with spin–orbit coupling, so its gap with that may be too wide."], "on_the_method": {"known_error": "We have no test on bands as narrow as its electrons' and holes', whose masses depend strongly on the functional, and whose real carriers often hop as small polarons."}}, "run_times": {"this_property": ["Our DFT code, r²SCAN single point with band energies, 4 runs (54 atoms, 16 k-points): from 21 s (bands at 16 k-points) to 6.7 min (bands at 320 k-points) on 16 vCPUs (AMD EPYC), summing to 15 min.", "Our DFT code, r²SCAN single point with band energies (54 atoms, 16 k-points, bands at 1 k-point): 37 s on 4 vCPUs (AMD EPYC).", "BoltzTraP2, band interpolation and Boltzmann transport (54 atoms, 11 bands, 67 irreducible k-points): 2 s on 4 vCPUs (Intel Xeon).", "Together these used 3.9 vCPU-hours."]}}